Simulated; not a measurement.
{"formula": "Ba2Cu3O4Cl2", "space_group": "I4/mmm", "property": "sound speeds, the Debye temperature, and rough estimates of the thermal conductivity", "method": {"name": "Christoffel's equation for sound, starting from the crystal as relaxed in r²SCAN", "program": "VASP 6.6.1", "run_in": "r²SCAN", "by_quantity": ["Debye temperature, longitudinal speed of sound, transverse speed of sound: r²SCAN, from the elastic constants"], "in_general": "The elastic constants, from strained cells in the ground state's own method, give the speeds and the Debye temperature. Cahill's model gives the conductivity of a glass, and Slack's formula a rough one for the crystal, with no scattering calculated and the anharmonicity guessed from Poisson's ratio. In our test on 51 measured crystals, with r²SCAN's elastic constants, Slack's was typically off by a factor of 2.6, either way. The ground state's own program gives the stresses. Our own scripts fit the elastic constants to them, and apply the published formulas.", "caveats": ["The ground state's runs didn't search the filling of the open d or f shell, so a state of lower energy, perhaps with a gap, may have been missed."]}, "values": {"longitudinal_sound_speed_of_a_polycrystal_in_km/s": 4.44, "shear_sound_speed_of_a_polycrystal_in_km/s": 2.39, "Debye_mean_of_the_sound_speeds_in_km/s": 2.47, "highest_sound_speed_in_any_direction_in_km/s": 6.22, "lowest_sound_speed_in_any_direction_in_km/s": 1.84, "acoustic_impedance_of_a_polycrystal_in_MRayl": 20.7, "Debye_temperature_from_the_elastic_constants_in_K": 274, "least_lattice_thermal_conductivity_at_300_K_by_Cahill's_model_in_W/(m_K)": 0.66, "lattice_thermal_conductivity_at_300_K_by_Slack's_formula_in_W/(m_K)": null}, "structure": {"cell": {"a": 5.494, "c": 14.155}, "sites": [["Ba", "4e", 0, 0, 0.3622], ["Cu", "2a", 0, 0, 0], ["Cu", "4c", 0, 0.5, 0], ["O", "8h", 0.2474, 0.2474, 0], ["Cl", "4d", 0, 0.5, 0.25]], "relaxed_in": "r²SCAN", "starting_structure": "a measured one from the Crystallography Open Database"}, "notes_on_the_results": {"notes": ["Sound, from the elastic constants by VASP's r²SCAN: in a polycrystal 4.44 km/s lengthwise and 2.39 in shear, from a bulk modulus of 56.5 GPa, a shear modulus of 26.5 GPa and a density of 4.66 g/cm³. Its acoustic impedance is 20.7 MRayl.", "The three waves' speeds in km/s are 6.22, 2.74 and 1.84 along a; 2.91, 1.84 and 1.84 along c. Over all directions they range from 1.84 to 6.22.", "Debye temperature: 274 K, from a mean speed of 2.47 km/s, which is over the single crystal's directions and weights the slowest waves most.", "Cahill's model gives 0.66 W/(m K) at 300 K for the conductivity that its lattice would have as a glass, which is roughly the least that it could have.", "In r²SCAN it is a metal, whose electrons carry and scatter heat, so Slack's estimate is left out."]}, "run_times": {"this_calculation": ["The learned potential PET-OMat, finite-difference Hessian to precondition DFT's relaxation, 7 runs (11 atoms): 13 to 16 s each on 4 vCPUs (AMD EPYC), summing to 1.7 min.", "VASP, r²SCAN relaxation in a fixed cell for the elastic constants, 7 runs (11 atoms, 11×11×11 k-mesh, spin-polarised): from 22 min (2 steps) to 2.4 h (4 steps) on 32 vCPUs, summing to 11 h.", "Together these used 348 vCPU-hours."]}}